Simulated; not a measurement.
{"formula": "BaAuSb", "space_group": "I4_1md", "property": "plasma frequency and Fermi velocity", "method": {"name": "r²SCAN+rVV10", "program": "The DFT code and BoltzTraP2 26.3.1", "known_error": "In our tests on 28 metals, its plasma frequencies missed the measured ones by 13% in the median and were mostly too high, most of all in the magnets Fe and FeSn, at 1.7 and 2.6 times the measured."}, "notes": ["BoltzTraP2 interpolated the bands from 712 irreducible k-points. The sums over the Fermi surface are at 300 K, without spin–orbit coupling. The plasma frequency is Drude's, unscreened. All electrons are taken to have one mean free path λ, which isn't calculated. Correlations that make electrons heavier are left out."], "caution": "Some of these results are doubtful; see the notes after them.", "structure": {"cell": {"a": 4.732, "c": 16.462}, "sites": [["Ba", "4a", 0, 0, 0], ["Au", "4a", 0, 0, 0.4159], ["Sb", "4a", 0, 0, 0.5832]], "relaxed_in": "r²SCAN+rVV10", "starting_structure": "a calculated one from the Alexandria database"}, "values": {"plasma_frequency_eV": 0.59, "rms_fermi_velocity_1e5_m_per_s": 3.84, "resistivity_times_mean_free_path_1e-16_ohm_m2": 661, "lowest_plasma_frequency_eV": 0.52, "highest_plasma_frequency_eV": 0.72, "resistivity_times_mean_free_path_along_best_axis_1e-16_ohm_m2": 560, "resistivity_times_mean_free_path_along_worst_axis_1e-16_ohm_m2": 727}, "ground_state": {"method": "r²SCAN+rVV10", "program": "dft", "energy_above_hull_meV_per_atom": 47, "magnetic_order": "none"}, "notes_on_the_results": {"notes": ["The plasma frequency is 0.52 eV in the ab plane and 0.72 along c, with a root mean square of 0.59. On their own k-mesh, these sums have 0.028 states per eV and atom at the Fermi level.", "The resistivity times λ is 727 × 10⁻¹⁶ Ω m² in the ab plane and 560 along c, with a harmonic mean of 661.", "In this method it has few carriers, whose number rests on a slight overlap of the bands, so these figures are only rough.", "The remaining notes are on the crystal's structure and ground state.", "The crystal lies 47 meV per atom above another structure of this formula, a measured one (COD 2200818) in space group P6_3/mmc.", "The ground state's bands, in r²SCAN+rVV10, touch or overlap only slightly, and that functional can close a real gap."]}, "run_times": {"this_property": ["r²SCAN+rVV10 single point with band energies, 2 runs (6 atoms, 243 k-points): 23 s (bands at 48 k-points) and 25 s (bands at 108 k-points) on 4 vCPUs (AMD EPYC).", "r²SCAN+rVV10 single point with band energies, 5 runs (6 atoms, 243 k-points): from 6 s (bands at 264 k-points) to 38 s (bands at 712 k-points) on 16 vCPUs, summing to 97 s.", "BoltzTraP2, band interpolation and Boltzmann transport, 4 runs (6 atoms, 3 bands): from 2 s (48 irreducible k-points) to 5 s (712 irreducible k-points) on 4 vCPUs (Intel Xeon), summing to 13 s.", "Together these used 30 vCPU-minutes."]}}